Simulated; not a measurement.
{"formula": "Rb2AgAcBr6", "space_group": "P2_1/c", "property": "relaxed structure and formation energy", "method": {"name": "r²SCAN+rVV10", "program": "dft", "known_error": "On compounds with a large volume per atom in our tests, it missed measured formation enthalpies by 0.06 eV per atom and volumes by 1.7% on average."}, "notes": ["A learned potential took the relaxation's first steps, and DFT finished it. No distortion of lower symmetry was looked for, except any that an order of spins or orbitals brings, so the crystal may be unstable against one.", "The values with spin–orbit coupling rest on a further run, with no atom moved. All the others leave it out.", "The hull is built from a list of measured and predicted phases of these elements, in the same method. Most of those were relaxed by a learned potential and then loosely by DFT, which in a few left the potential's cell as it was.", "In our tests the cohesive energies of 22 transition metals missed by 0.4 eV per atom on average, and a compound carries its elements' errors in proportion.", "A label such as Br1 counts that element's sites, in the structure's order.", "The formation energy is relative to bcc Rb, fcc Ag, fcc Ac and solid Br₂.", "Our list of phases has no other structure of this formula, so none was compared.", "Actinium has no stable isotope, so this crystal is radioactive.", "r²SCAN+rVV10 puts Cu's and Ag's filled d levels too high, so such a compound's gap is typically 1 to 2 eV too narrow, and can close."], "structure": {"cell": {"a": 7.672, "b": 8.284, "c": 13.408, "beta": 123.27}, "sites": [["Rb", "4e", 0.2145, 0.0844, 0.7474], ["Ag", "2a", 0, 0, 0], ["Ac", "2d", 0.5, 0, 0.5], ["Br", "4e", 0.1277, 0.1971, 0.4491], ["Br", "4e", 0.2602, 0.6889, 0.4516], ["Br", "4e", 0.3424, 0.022, 0.2393]], "relaxed_in": "r²SCAN+rVV10", "before_relaxation": {"source": "a calculated one from the Alexandria database", "space_group": "P2_1/c", "cell": {"a": 8.036, "b": 8.421, "c": 13.791, "beta": 124.89}, "sites": [["Rb", "4e", 0.2252, 0.0707, 0.748], ["Ag", "2a", 0, 0, 0], ["Ac", "2d", 0.5, 0, 0.5], ["Br", "4e", 0.146, 0.2019, 0.4499], ["Br", "4e", 0.2518, 0.7009, 0.4524], ["Br", "4e", 0.3368, 0.0252, 0.24]]}}, "values": {"formation_energy_eV_per_atom": -1.801, "energy_above_hull_meV_per_atom": 67, "cohesive_energy_eV_per_atom": 3.56, "band_gap_eV": 3.7, "gap_is_direct": false, "least_direct_gap_eV": 3.96, "density_g_per_cm3": 4.59, "volume_Å3_per_atom": 35.62, "magnetic_order": "none", "formation_energy_with_spin_orbit_eV_per_atom": -1.797, "band_gap_with_spin_orbit_eV": 3.63, "least_direct_gap_with_spin_orbit_eV": 3.93, "dimensions_of_bonding": 3, "is_polar": false, "nearest_neighbours_Å": {"Ag–Br": 2.83, "Ac–Br": 3.01, "Rb–Br": 3.42}, "neighbours": {"Rb": "8 Br at 3.42 to 3.93 Å [1 more Br at 4.46 Å]", "Ag": "6 Br (2 at 2.83, 2 at 2.88 and 2 at 2.91 Å) [AgBr₆ octahedron]", "Ac": "6 Br (2 at 3.01, 2 at 3.02 and 2 at 3.03 Å) [AcBr₆ octahedron]", "Br1": "1 Ag at 2.91 Å, 1 Ac at 3.03 Å and 3 Rb (1 at 3.42, 1 at 3.61 and 1 at 3.79 Å)", "Br2": "1 Ag at 2.88 Å, 1 Ac at 3.02 Å and 3 Rb (1 at 3.42, 1 at 3.64 and 1 at 3.93 Å)", "Br3": "1 Ag at 2.83 Å, 1 Ac at 3.01 Å and 2 Rb at 3.42 Å"}, "lowest_mixture_of_other_formulas": [{"formula": "Rb2AcBr5", "space_group": "Pnma", "share_of_atoms": 0.8, "formation_energy_eV_per_atom": -2.226, "structure_is_by_analogy": true}, {"formula": "AgBr", "space_group": "Fm-3m", "share_of_atoms": 0.2, "formation_energy_eV_per_atom": -0.436, "structure_is_from": "the Materials Project"}], "energy_above_that_mixture_meV_per_atom": 67}, "notes_on_the_results": {"notes": ["Through its 6 Br, Ag shares corners with 6 Ac. Through its 6 Br, Ac shares corners with 6 Ag. That count leaves out Rb.", "No moments survive from a start with parallel spins.", "The band gap is indirect, from the zone-boundary point k = (0, 0.5, 0.5) to Γ. The least direct gap lies at Γ. Here k is in the reciprocal axes of the conventional cell."]}, "run_times": {"relaxation_and_ground_state": ["The learned potential PET-MAD, first guess at the structure, which DFT may not use (20 atoms): 12 s on 4 vCPUs (AMD EPYC).", "r²SCAN+rVV10 single point (20 atoms, 18 k-points, spin-polarised): 75 s on 16 vCPUs (Intel Xeon).", "r²SCAN+rVV10 single point (20 atoms, 12 k-points): 80 s on 4 vCPUs (Intel Xeon).", "r²SCAN+rVV10 relaxation, 2 runs (20 atoms): 91 s (60 k-points, 2 steps) and 6.0 min (18 k-points, 14 steps) on 16 vCPUs (Intel Xeon).", "r²SCAN+rVV10 single point with band energies, 2 runs (20 atoms, 18 k-points): 61 s (bands at 56 k-points) and 81 s (bands at 42 k-points) on 16 vCPUs (Intel Xeon).", "r²SCAN+rVV10+SOC single point with band energies (20 atoms, 12 k-points, bands at 10 k-points): 3.2 min on 16 vCPUs (Intel Xeon).", "Together these used 3.9 vCPU-hours."]}}